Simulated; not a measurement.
{"formula": "Cu6Au3Ge", "space_group": "P2_1/m", "property": "plasma frequency and Fermi velocity", "method": {"name": "r²SCAN", "program": "The DFT code and BoltzTraP2 26.3.1", "known_error": "In our tests on 28 metals, its plasma frequencies missed the measured ones by 13% in the median and were mostly too high, most of all in the magnets Fe and FeSn, at 1.7 and 2.6 times the measured."}, "notes": ["BoltzTraP2 interpolated the bands from 12084 irreducible k-points. The sums over the Fermi surface are at 300 K, without spin–orbit coupling. The plasma frequency is Drude's, unscreened. All electrons are taken to have one mean free path λ, which isn't calculated. Correlations that make electrons heavier are left out."], "values": {"plasma_frequency_eV": 5.21, "rms_fermi_velocity_1e5_m_per_s": 7.14, "resistivity_times_mean_free_path_1e-16_ohm_m2": 13.6, "lowest_plasma_frequency_eV": 4.54, "highest_plasma_frequency_eV": 6.1, "resistivity_times_mean_free_path_along_best_axis_1e-16_ohm_m2": 10.1, "resistivity_times_mean_free_path_along_worst_axis_1e-16_ohm_m2": 17.9}, "structure": {"cell": {"a": 7.148, "b": 4.411, "c": 9.411, "beta": 111.54}, "sites": [["Cu", "2e", -0.0009, 0.25, 0.3205], ["Cu", "2e", 0.1879, 0.25, 0.1315], ["Cu", "2e", 0.387, 0.25, 0.9266], ["Cu", "2e", 0.6002, 0.25, 0.7232], ["Cu", "2e", 0.7817, 0.25, 0.5381], ["Cu", "2e", 0.9936, 0.25, 0.8298], ["Au", "2e", 0.1725, 0.25, 0.6221], ["Au", "2e", 0.5829, 0.25, 0.225], ["Au", "2e", 0.7942, 0.25, 0.0207], ["Ge", "2e", 0.3786, 0.25, 0.4207]], "relaxed_in": "r²SCAN", "starting_structure": "a calculated one from the Alexandria database"}, "ground_state": {"method": "r²SCAN", "program": "dft", "energy_above_hull_meV_per_atom": 43, "magnetic_order": "none"}, "notes_on_the_results": {"notes": ["The plasma frequency is 6.10 eV along b, 4.88 at 9° from a and 4.54 at 9° from the normal to the ab plane, with a root mean square of 5.21. On their own k-mesh, these sums have 0.28 states per eV and atom at the Fermi level.", "The resistivity times λ is 10.1 × 10⁻¹⁶ Ω m² along b, 15.3 at 4° from the normal to the bc plane and 17.9 at 4° from c, with a harmonic mean of 13.6."]}, "run_times": {"this_property": ["r²SCAN single point with band energies, 48 runs (20 atoms, 168 k-points): from 36 s (bands at 80 k-points) to 4.7 min (bands at 464 k-points) on 16 vCPUs (Intel Xeon), summing to 88 min.", "BoltzTraP2, band interpolation and Boltzmann transport, 4 runs (20 atoms): from 6 s (10 bands, 80 irreducible k-points) to 15 s (11 bands, 1,492 irreducible k-points) on 4 vCPUs (AMD EPYC), summing to 36 s.", "BoltzTraP2, band interpolation and Boltzmann transport, 2 runs (20 atoms, 11 bands): 39 s (4,230 irreducible k-points) and 7.2 min (12,084 irreducible k-points) on 32 vCPUs.", "Together these used 28 vCPU-hours."]}}